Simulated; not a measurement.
{"formula": "Ba3Mn2NbO9", "space_group": "C2/m", "property": "altermagnetism and spin splitting", "method": {"name": "r²SCAN+U (U = 1.7 eV on Mn)", "program": "dft", "known_error": "Its classing of a given order agreed with a second analysis for all 137 antiferromagnets in our tests, so it is as sure as the calculated order and structure."}, "notes": ["In the calculated order, spins are opposed in all of the Mn–Mn pairs at 3.89 Å and in none at 4.05 Å. The real crystal's pattern can be another.", "The remaining notes are on the crystal's structure and ground state.", "In our tests on oxides, the gap in r²SCAN with a U missed measured ones by 0.5 eV on average, and was about as often too wide as too narrow.", "r²SCAN+U can choose the wrong magnetic order, or give one to a crystal that really has none."], "caution": "The crystal's structure or ground state is in some doubt; see the notes after the results.", "values": {"is_altermagnet": false, "largest_spin_moment_within_a_sphere_μB": 3.08}, "structure": {"cell": {"a": 9.976, "b": 5.574, "c": 6.956, "beta": 92.64}, "sites": [["Ba", "2a", 0, 0, 0], ["Ba", "4i", 0.3325, 0, 0.6735], ["Mn", "4i", 0.3348, 0, 0.1582], ["Nb", "2c", 0, 0, 0.5], ["O", "2b", 0, 0.5, 0], ["O", "4e", 0.25, 0.25, 0], ["O", "4i", 0.1588, 0, 0.3417], ["O", "8j", 0.0852, 0.2549, 0.6701]], "relaxed_in": "r²SCAN+U (U = 1.7 eV on Mn)", "starting_structure": "a calculated one from the Alexandria database"}, "ground_state": {"method": "r²SCAN+U", "program": "dft", "energy_above_hull_meV_per_atom": 34, "magnetic_order": "antiferromagnetic"}, "notes_on_the_results": {"notes": ["It isn't an altermagnet, since a translation takes one spin's atoms to the other's, which makes the two spins' bands the same at every k-point. None of the orders that were searched is one.", "The remaining notes are on the crystal's structure and ground state.", "The crystal's relaxation began in space group P-3m1 with 15 atoms in the primitive cell, and didn't keep that symmetry.", "Against the structure on which the magnetic orders were first compared, the lowest one's relaxation strains the crystal by up to 3.3% and shifts atoms by up to 0.09 Å."]}}